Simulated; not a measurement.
{"series": "Ions by the loss of O from MO(OMe), in the gas", "what_changes": "the central atom, M", "about": "These values are gathered from the members' own records, and the series may have further members that aren't given here. A pair of members is compared in the methods that have both. The methods disagree on it if two put it in opposite orders, each by more than any stated margin, and it's otherwise too close to tell if one is within that margin. Signs are counted likewise. A percentage is null where the mean size is within the margin. Agreement between methods doesn't show that they're right.", "quantities": [{"quantity": "the threshold at 0 K of dissociative attachment, with the electron on what is lost, in eV", "methods_and_checks": ["A threshold is the least energy that an electron has to bring for the parts at rest, with no barrier or resonance calculated, and a negative one means that the step gives out energy. Single points in PySCF, in a triple-zeta basis with diffuse functions (quadruple zeta for CCSD(T)), on ωB97X-D3(BJ) structures, with a shared spin–orbit shift and, unless the value is vertical, zero-point energy. A member may never have been made. Each ion has the lowest form that any start reached. Other isomers weren't searched for, and may lie lower. Thresholds of attachment aren't checked against measurements."], "members": [{"member": "e⁻ + VO(OMe) → V(OMe) + O⁻", "note": "ωB97M-V is 0.43 eV from CCSD(T) for this value, so the main value is unsure. CCSD(T) is unsure, since its triples move it by 0.66 eV for this value.", "ωB97M-V": 4.89, "PBE0-D3(BJ)": 4.81, "r²SCAN-D4": 4.94, "B2GP-PLYP-D3(BJ)": 5.32, "CCSD(T)": 5.33}, {"member": "e⁻ + NbO(OMe) → Nb(OMe) + O⁻", "ωB97M-V": 5.94, "PBE0-D3(BJ)": 5.9, "r²SCAN-D4": 6.04, "B2GP-PLYP-D3(BJ)": 6.36, "CCSD(T)": 6.27}, {"member": "e⁻ + TaO(OMe) → Ta(OMe) + O⁻", "note": "In ωB97M-V, TaO(OMe) is a mixture of spins (⟨S²⟩ is 0.18, against 0.00 for a pure singlet), and no energy is corrected for that. In the reference determinant of CCSD(T), Ta(OMe) is a mixture of spins (⟨S²⟩ is 2.18, against 2.00 for a pure triplet), which makes CCSD(T) and B2GP-PLYP-D3(BJ) less sure.", "ωB97M-V": 6.53, "PBE0-D3(BJ)": 6.71, "r²SCAN-D4": 7.01, "B2GP-PLYP-D3(BJ)": 6.94, "CCSD(T)": 6.8}, {"member": "e⁻ + MoO(OMe) → Mo(OMe) + O⁻", "note": "ωB97M-V is 0.36 eV from CCSD(T) for this value, so the main value is unsure.", "ωB97M-V": 5.14, "PBE0-D3(BJ)": 5.13, "r²SCAN-D4": 5.29, "B2GP-PLYP-D3(BJ)": 5.58, "CCSD(T)": 5.5}, {"member": "e⁻ + WO(OMe) → W(OMe) + O⁻", "note": "The methods disagree on the spin of W(OMe): the sextet is lower in PBE0-D3(BJ) and r²SCAN-D4, by up to 0.33 eV. The relaxed W(OMe) is taken as the quartet in every method.", "ωB97M-V": 6.0, "PBE0-D3(BJ)": 6.39, "r²SCAN-D4": 6.66, "B2GP-PLYP-D3(BJ)": 6.46, "CCSD(T)": 6.29}, {"member": "e⁻ + ReO(OMe) → Re(OMe) + O⁻", "ωB97M-V": 5.43, "PBE0-D3(BJ)": 5.63, "r²SCAN-D4": 5.99, "B2GP-PLYP-D3(BJ)": 5.87, "CCSD(T)": 5.65}, {"member": "e⁻ + PO(OMe) → P(OMe) + O⁻", "ωB97M-V": 5.77, "PBE0-D3(BJ)": 5.5, "r²SCAN-D4": 5.52, "B2GP-PLYP-D3(BJ)": 5.66, "CCSD(T)": 5.72}], "agreement": {"margin": 0.05, "all methods": {"on_each_member's_sign": {"agree": 7, "disagree": 0}, "on_each_pair's_order": {"agree": 18, "disagree": 1, "too_close_to_tell": 2}}, "PBE0-D3(BJ) against ωB97M-V": {"on_each_member's_sign": {"agree": 7, "disagree": 0}, "on_each_pair's_order": {"agree": 20, "disagree": 1}, "mean_difference": 0.0529, "mean_absolute_difference_as_percent_of_the_mean_size": 2.9, "mean_absolute_difference_in_changes_between_members_as_percent_of_their_mean_size": 38.6}, "r²SCAN-D4 against ωB97M-V": {"on_each_member's_sign": {"agree": 7, "disagree": 0}, "on_each_pair's_order": {"agree": 19, "disagree": 1, "too_close_to_tell": 1}, "mean_difference": 0.25, "mean_absolute_difference_as_percent_of_the_mean_size": 5.7, "mean_absolute_difference_in_changes_between_members_as_percent_of_their_mean_size": 57.8}, "B2GP-PLYP-D3(BJ) against ωB97M-V": {"on_each_member's_sign": {"agree": 7, "disagree": 0}, "on_each_pair's_order": {"agree": 20, "disagree": 1}, "mean_difference": 0.356, "mean_absolute_difference_as_percent_of_the_mean_size": 6.8, "mean_absolute_difference_in_changes_between_members_as_percent_of_their_mean_size": 25.0}, "CCSD(T) against ωB97M-V": {"on_each_member's_sign": {"agree": 7, "disagree": 0}, "on_each_pair's_order": {"agree": 20, "disagree": 0, "too_close_to_tell": 1}, "mean_difference": 0.266, "mean_absolute_difference_as_percent_of_the_mean_size": 4.9, "mean_absolute_difference_in_changes_between_members_as_percent_of_their_mean_size": 25.3}}}, {"quantity": "the threshold at 0 K of dissociative ionisation, in eV", "methods_and_checks": ["A threshold is the least energy that an electron has to bring for the parts at rest, with no barrier or resonance calculated, and a negative one means that the step gives out energy. Single points in PySCF, in a triple-zeta basis with diffuse functions (quadruple zeta for CCSD(T)), on ωB97X-D3(BJ) structures, with a shared spin–orbit shift and, unless the value is vertical, zero-point energy. A member may never have been made. Each ion has the lowest form that any start reached. Other isomers weren't searched for, and may lie lower. The check that follows covers only the members that are marked as within it. On 16 measured thresholds of dissociative ionisation (of halomethanes, three hydrides and three carbonyls), ωB97M-V is off by a mean of 0.25 eV (2.1%), which passes the limit of 3% that was set beforehand, as do its trends."], "members": [{"member": "e⁻ + VO(OMe) → V(OMe)⁺ + O + 2 e⁻", "note": "CCSD(T) is unsure, since its triples move it by 0.72 eV for this value.", "ωB97M-V": 12.77, "PBE0-D3(BJ)": 12.67, "r²SCAN-D4": 12.93, "B2GP-PLYP-D3(BJ)": 13.04, "CCSD(T)": 13.08}, {"member": "e⁻ + NbO(OMe) → Nb(OMe)⁺ + O + 2 e⁻", "ωB97M-V": 13.48, "PBE0-D3(BJ)": 13.44, "r²SCAN-D4": 13.74, "B2GP-PLYP-D3(BJ)": 13.71, "CCSD(T)": 13.7}, {"member": "e⁻ + TaO(OMe) → Ta(OMe)⁺ + O + 2 e⁻", "note": "CCSD(T) is unsure, since its triples move it by 0.66 eV for this value. In ωB97M-V, TaO(OMe) is a mixture of spins (⟨S²⟩ is 0.18, against 0.00 for a pure singlet), and no energy is corrected for that. Its own record has more doubts.", "ωB97M-V": 14.65, "PBE0-D3(BJ)": 14.42, "r²SCAN-D4": 14.72, "B2GP-PLYP-D3(BJ)": 14.76, "CCSD(T)": 14.84}, {"member": "e⁻ + MoO(OMe) → Mo(OMe)⁺ + O + 2 e⁻", "note": "CCSD(T) is unsure, since its triples move it by 0.61 eV for this value.", "ωB97M-V": 13.71, "PBE0-D3(BJ)": 13.67, "r²SCAN-D4": 13.96, "B2GP-PLYP-D3(BJ)": 13.99, "CCSD(T)": 13.99}, {"member": "e⁻ + WO(OMe) → W(OMe)⁺ + O + 2 e⁻", "ωB97M-V": 14.66, "PBE0-D3(BJ)": 14.57, "r²SCAN-D4": 14.83, "B2GP-PLYP-D3(BJ)": 14.84, "CCSD(T)": 14.79}, {"member": "e⁻ + ReO(OMe) → Re(OMe)⁺ + O + 2 e⁻", "note": "CCSD(T) is unsure, since its triples move it by 0.77 eV for this value.", "ωB97M-V": 14.34, "PBE0-D3(BJ)": 14.05, "r²SCAN-D4": 14.42, "B2GP-PLYP-D3(BJ)": 14.51, "CCSD(T)": 14.32}, {"member": "e⁻ + PO(OMe) → P(OMe)⁺ + O + 2 e⁻", "ωB97M-V": 15.03, "PBE0-D3(BJ)": 14.9, "r²SCAN-D4": 15.06, "B2GP-PLYP-D3(BJ)": 14.9, "CCSD(T)": 15.04}], "agreement": {"margin": 0.05, "all methods": {"on_each_member's_sign": {"agree": 7, "disagree": 0}, "on_each_pair's_order": {"agree": 20, "disagree": 0, "too_close_to_tell": 1}}, "PBE0-D3(BJ) against ωB97M-V": {"on_each_member's_sign": {"agree": 7, "disagree": 0}, "on_each_pair's_order": {"agree": 20, "disagree": 0, "too_close_to_tell": 1}, "mean_difference": -0.131, "mean_absolute_difference_as_percent_of_the_mean_size": 0.9, "mean_absolute_difference_in_changes_between_members_as_percent_of_their_mean_size": 11.6}, "r²SCAN-D4 against ωB97M-V": {"on_each_member's_sign": {"agree": 7, "disagree": 0}, "on_each_pair's_order": {"agree": 20, "disagree": 0, "too_close_to_tell": 1}, "mean_difference": 0.146, "mean_absolute_difference_as_percent_of_the_mean_size": 1.0, "mean_absolute_difference_in_changes_between_members_as_percent_of_their_mean_size": 11.3}, "B2GP-PLYP-D3(BJ) against ωB97M-V": {"on_each_member's_sign": {"agree": 7, "disagree": 0}, "on_each_pair's_order": {"agree": 20, "disagree": 0, "too_close_to_tell": 1}, "mean_difference": 0.159, "mean_absolute_difference_as_percent_of_the_mean_size": 1.4, "mean_absolute_difference_in_changes_between_members_as_percent_of_their_mean_size": 16.0}, "CCSD(T) against ωB97M-V": {"on_each_member's_sign": {"agree": 7, "disagree": 0}, "on_each_pair's_order": {"agree": 20, "disagree": 0, "too_close_to_tell": 1}, "mean_difference": 0.16, "mean_absolute_difference_as_percent_of_the_mean_size": 1.2, "mean_absolute_difference_in_changes_between_members_as_percent_of_their_mean_size": 16.1}}}, {"quantity": "the threshold at 0 K of dissociative attachment, with the electron on what remains, in eV", "methods_and_checks": ["A threshold is the least energy that an electron has to bring for the parts at rest, with no barrier or resonance calculated, and a negative one means that the step gives out energy. Single points in PySCF, in a triple-zeta basis with diffuse functions (quadruple zeta for CCSD(T)), on ωB97X-D3(BJ) structures, with a shared spin–orbit shift and, unless the value is vertical, zero-point energy. A member may never have been made. Each ion has the lowest form that any start reached. Other isomers weren't searched for, and may lie lower. Thresholds of attachment aren't checked against measurements."], "members": [{"member": "e⁻ + VO(OMe) → V(OMe)⁻ + O", "note": "CCSD(T) is unsure, since its triples move it by 0.73 eV for this value.", "ωB97M-V": 5.62, "PBE0-D3(BJ)": 5.64, "r²SCAN-D4": 5.96, "B2GP-PLYP-D3(BJ)": 6.02, "CCSD(T)": 5.89}, {"member": "e⁻ + NbO(OMe) → Nb(OMe)⁻ + O", "ωB97M-V": 6.71, "PBE0-D3(BJ)": 6.77, "r²SCAN-D4": 7.06, "B2GP-PLYP-D3(BJ)": 7.13, "CCSD(T)": 6.84}, {"member": "e⁻ + TaO(OMe) → Ta(OMe)⁻ + O", "note": "In ωB97M-V, TaO(OMe) is a mixture of spins (⟨S²⟩ is 0.18, against 0.00 for a pure singlet), and no energy is corrected for that.", "ωB97M-V": 7.71, "PBE0-D3(BJ)": 7.65, "r²SCAN-D4": 7.96, "B2GP-PLYP-D3(BJ)": 8.05, "CCSD(T)": 7.87}, {"member": "e⁻ + MoO(OMe) → Mo(OMe)⁻ + O", "ωB97M-V": 5.87, "PBE0-D3(BJ)": 6.0, "r²SCAN-D4": 6.3, "B2GP-PLYP-D3(BJ)": 6.34, "CCSD(T)": 6.1}, {"member": "e⁻ + WO(OMe) → W(OMe)⁻ + O", "ωB97M-V": 6.73, "PBE0-D3(BJ)": 6.93, "r²SCAN-D4": 7.26, "B2GP-PLYP-D3(BJ)": 7.19, "CCSD(T)": 6.88}, {"member": "e⁻ + ReO(OMe) → Re(OMe)⁻ + O", "note": "CCSD(T) is unsure, since its triples move it by 0.65 eV for this value.", "ωB97M-V": 5.99, "PBE0-D3(BJ)": 6.09, "r²SCAN-D4": 6.56, "B2GP-PLYP-D3(BJ)": 6.41, "CCSD(T)": 6.0}, {"member": "e⁻ + PO(OMe) → P(OMe)⁻ + O", "ωB97M-V": 6.54, "PBE0-D3(BJ)": 6.25, "r²SCAN-D4": 6.39, "B2GP-PLYP-D3(BJ)": 6.46, "CCSD(T)": 6.45}], "agreement": {"margin": 0.05, "all methods": {"on_each_member's_sign": {"agree": 7, "disagree": 0}, "on_each_pair's_order": {"agree": 18, "disagree": 2, "too_close_to_tell": 1}}, "PBE0-D3(BJ) against ωB97M-V": {"on_each_member's_sign": {"agree": 7, "disagree": 0}, "on_each_pair's_order": {"agree": 20, "disagree": 0, "too_close_to_tell": 1}, "mean_difference": 0.0229, "mean_absolute_difference_as_percent_of_the_mean_size": 1.9, "mean_absolute_difference_in_changes_between_members_as_percent_of_their_mean_size": 22.2}, "r²SCAN-D4 against ωB97M-V": {"on_each_member's_sign": {"agree": 7, "disagree": 0}, "on_each_pair's_order": {"agree": 19, "disagree": 1, "too_close_to_tell": 1}, "mean_difference": 0.331, "mean_absolute_difference_as_percent_of_the_mean_size": 5.8, "mean_absolute_difference_in_changes_between_members_as_percent_of_their_mean_size": 32.3}, "B2GP-PLYP-D3(BJ) against ωB97M-V": {"on_each_member's_sign": {"agree": 7, "disagree": 0}, "on_each_pair's_order": {"agree": 19, "disagree": 0, "too_close_to_tell": 2}, "mean_difference": 0.347, "mean_absolute_difference_as_percent_of_the_mean_size": 5.7, "mean_absolute_difference_in_changes_between_members_as_percent_of_their_mean_size": 21.9}, "CCSD(T) against ωB97M-V": {"on_each_member's_sign": {"agree": 7, "disagree": 0}, "on_each_pair's_order": {"agree": 19, "disagree": 1, "too_close_to_tell": 1}, "mean_difference": 0.123, "mean_absolute_difference_as_percent_of_the_mean_size": 2.3, "mean_absolute_difference_in_changes_between_members_as_percent_of_their_mean_size": 17.8}}}]}